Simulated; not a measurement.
{"formula": "Ba2SnBi2", "space_group": "Cmc2_1", "property": "band gap", "method": {"name": "HSE06, without phonons or spin–orbit coupling, but for the values that name the coupling", "program": "dft", "known_error": "In our tests on 27 semiconductors to which it gave under 1 eV, HSE06 missed the measured gap by 0.2 eV on average."}, "notes": ["HSE06's band edges were sought on its k-mesh, at points where the ground state's bands lie at or near their edges, and where its own levels pointed to a narrower gap. So a place that symmetry doesn't fix is usually taken from those bands, and is only rough.", "The change that spin–orbit coupling makes to the gap is from HSE06 made self-consistent with it.", "In our tests on 16 gaps under 4 eV, HSE06 with the coupling was 0.2 eV narrower than measured on average, and it can be 1 eV narrower in an ionic crystal.", "Coordinates of k are in the reciprocal axes of the conventional cell."], "caution": "Some of these results are doubtful; see the notes after them.", "structure": {"cell": {"a": 4.702, "b": 22.546, "c": 7.479}, "sites": [["Ba", "4a", 0, 0.0337, 0], ["Ba", "4a", 0, 0.1952, 0.3296], ["Sn", "4a", 0, 0.3927, 0.2105], ["Bi", "4a", 0, 0.1858, 0.8106], ["Bi", "4a", 0, 0.4205, 0.8276]], "relaxed_in": "r²SCAN+rVV10", "starting_structure": "a calculated one from the Alexandria database"}, "values": {"band_gap_eV": 0.24, "gap_type": "indirect", "valence_top_at": "near k = (0.09, 1, 0)", "conduction_bottom_at": "near k = (0, 0, 0.44)", "least_direct_gap_eV": 0.6, "least_direct_gap_at": "near k = (0, 1, 0.29)", "band_gap_with_spin_orbit_eV": 0.0}, "ground_state": {"method": "r²SCAN+rVV10", "program": "dft", "energy_above_hull_meV_per_atom": 36, "band_gap_eV": 0.12, "band_gap_with_spin_orbit_eV": 0.0, "magnetic_order": "none"}, "notes_on_the_results": {"notes": ["With the coupling, any gap is under 0.05 eV.", "The remaining notes are on the crystal's structure and ground state.", "Spin–orbit coupling takes the ground state's density of states at the Fermi level from 0.00 to 0.03 per eV per atom."]}, "run_times": {"this_property": ["HSE06 single point with band energies, 10 runs (10 atoms): from 24 s (36 k-points, bands at 7 k-points) to 59 s (36 k-points, bands at 9 k-points) on 16 vCPUs, summing to 6.7 min.", "HSE06+SOC single point with band energies (10 atoms, 36 k-points, bands at 3 k-points): 4.3 min on 32 vCPUs (Intel Xeon).", "Together these used 4.1 vCPU-hours."]}}